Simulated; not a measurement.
{"material": "amorphous SiO₂/largely crystalline HfO₂ with an oxide layer of 75% Nb and 25% Zr", "family": "dipole layers between amorphous silica and largely crystalline hafnia", "design": {"dopant": "Nb", "codopant": "Zr", "share": 25}, "added_cations_1e14_per_cm2": {"Nb": 5.44, "Zr": 1.81}, "method": "Learned potentials made this structure. NEP89 quenched the two films, and PET-MAD relaxed them, and then, with every mass set to 25 u, melted the middle of the stack at 5000 K, held it at 3200 K for 4.5 ps, cooled it to 1400 K in 9 ps and then to 100 K, and relaxed it. r²SCAN at 500 eV (PAW, Γ point, dipole correction) then relaxed it for up to 12 steps, towards 0.12 eV/Å. Atoms tagged 0 stayed where the potentials put them, and those tagged 2 moved as one body. The undoped stacks' and crystalline oxides' values were calculated beforehand in the DFT code, with the same PAW files. A threshold shift is the vacuum step of a blank, which is the same stack with a layer of HfO₂, less this stack's.", "check_against_measurements": "This method missed its check: for six elements, differences between mean shifts were 0.32 V off, where 0.25 was allowed and predicting no change gives 0.44. That supports a large change's direction, and not its size. The other quantities are unchecked. No measured shift was compared for Nb. No measured shift was compared for Zr.", "limits": "There is no silicon channel, gate metal or fixed charge, and the layer was put at the interface by hand. The potentials have no explicit long-range electrostatics. PET-MAD's energies favour large dipoles more than r²SCAN's do, so it probably exaggerates differences between layers. The slab's free faces can set its gap. The melt's height is fixed by an assumed volume for each oxide, which the added thickness mostly repeats.", "note": "This is one small glass. Its step scatters from glass to glass by 0.6 to 1.2 V, depending on the layer, so only the mean of many is a prediction. A state's shares are as the DFT code divides it among the atoms, and another division would give other shares.", "zero_of_the_shifts": "The blank only adds HfO₂ to HfO₂, which should shift nothing, yet its vacuum step lies 0.26 ± 0.05 V from that of the stack with no layer, for an unknown cause. So the zero of these shifts is unsure by about that much, and those from the blank were mostly more negative than the measured ones. This layer's mean shift is negative from the blank and positive from the stack with no layer, so the calculation doesn't show which way it moves a threshold.", "threshold_shift_of_all_cells_V": {"mean": -0.156, "standard_error": 0.06, "cells": 126, "mean_from_the_stack_with_no_layer": 0.112}, "r2SCAN": {"vacuum_step_hafnia_less_silica_eV": -1.7, "slab_gap_eV": 3.037, "highest_filled_state_shares": {"O": 0.95, "Si": 0.0, "Hf": 0.04, "Nb": 0.0, "Zr": 0.0}, "lowest_empty_state_shares": {"O": 0.32, "Si": 0.0, "Hf": 0.05, "Nb": 0.62, "Zr": 0.01}, "threshold_shift_V": -0.206, "largest_force_left_eV_per_angstrom": 0.114, "dopants": {"Nb": {"effective_coordination_number": 4.93, "oxygen_bond_angstrom": 1.945, "share_of_its_oxygens_on_Si": 0.24, "share_of_its_oxygens_on_Hf": 0.44}, "Zr": {"effective_coordination_number": 4.41, "oxygen_bond_angstrom": 1.997, "share_of_its_oxygens_on_Si": 0.44, "share_of_its_oxygens_on_Hf": 0.22}}, "Si_O_Si_bridges": 41, "oxygens_on_one_Si": 14, "O_O_bonds": 0}, "structure_from_the_learned_potentials": {"cell_angstrom": [10.5, 10.5, 30.0], "elements": "O O O O O Si O Si O O O O Si O Si O Si O Si O O O O Si O Si Si Si O Si O O O Si O Si Si O Si Si O O Si O O Si O Si O O O O O O O Si Si O O O O Si O O O O O O Si O O Si O Hf O O O O Hf Hf O O Hf O O Hf O O Hf O Hf O O O O O Hf O Hf O O O O O O O Hf O O O Hf Hf Hf O O Hf O Hf Hf O O O Hf Hf Hf O O O O O O Hf Hf Hf O O Hf O O O O O O Hf Nb O Nb Nb O O O O O Zr O O O O Nb O O O Nb O O O Zr Nb O O O", "tags": "000101110101011001100000000101101110000000101101110011000101111110111101122221211211221121212222121122221221211221121212221111222112111211111212111111111111111111111111111", "positions_angstrom": [[1.98, 3.914, 8.19], [7.871, 2.614, 8.308], [5.545, 5.747, 6.812], [6.821, 0.509, 12.123], [4.013, 0.08, 6.232], [2.937, 1.844, 11.75], [3.514, 5.277, 10.671], [2.072, 5.702, 11.295], [9.98, 6.447, 5.43], [9.958, 3.189, 16.658], [4.756, 4.007, 8.58], [8.951, 9.593, 12.224], [0.583, 4.335, 8.92], [7.153, 9.412, 10.144], [5.851, 1.436, 13.005], [0.914, 9.46, 9.17], [7.845, 2.907, 6.693], [1.829, 0.881, 11.018], [2.129, 10.4, 9.752], [8.814, 4.104, 6.172], [8.344, 1.584, 5.858], [6.611, 7.559, 8.489], [1.002, 4.284, 5.777], [5.262, 9.753, 6.848], [1.362, 9.98, 6.656], [8.335, 0.04, 6.38], [10.143, 5.045, 6.271], [6.041, 1.595, 16.05], [5.351, 8.254, 6.225], [4.064, 6.732, 15.123], [6.257, 6.135, 18.042], [2.798, 0.661, 8.484], [10.178, 0.721, 18.058], [7.95, 10.36, 11.176], [2.146, 2.479, 13.014], [9.176, 7.733, 6.069], [5.084, 4.227, 7.01], [10.095, 8.07, 7.366], [2.203, 3.553, 6.602], [0.196, 9.522, 7.721], [6.27, 3.27, 6.442], [4.989, 9.603, 8.435], [1.904, 1.933, 14.52], [9.394, 0.018, 7.635], [8.793, 0.922, 10.267], [4.315, 4.009, 10.113], [2.123, 1.965, 6.297], [3.624, 8.312, 11.395], [7.467, 5.274, 12.264], [5.737, 3.931, 10.818], [6.756, 10.362, 6.719], [8.835, 9.25, 5.451], [5.06, 7.912, 10.688], [5.667, 0.484, 17.18], [10.26, 2.956, 9.093], [2.582, 0.539, 6.884], [6.294, 7.138, 6.942], [3.246, 9.485, 10.392], [7.734, 7.048, 6.261], [4.523, 8.25, 15.668], [8.294, 3.333, 10.829], [7.045, 3.837, 11.701], [6.582, 2.904, 12.965], [10.33, 7.506, 15.497], [4.374, 1.325, 12.336], [10.331, 5.324, 7.873], [3.351, 2.793, 10.524], [0.917, 5.161, 10.27], [8.813, 2.412, 9.614], [2.519, 7.03, 14.697], [3.7, 4.014, 6.194], [5.894, 8.645, 9.474], [1.838, 2.226, 20.862], [1.787, 7.443, 23.042], [5.285, 0.76, 24.57], [0.037, 1.073, 22.743], [5.284, 3.567, 24.507], [4.377, 2.663, 18.789], [8.788, 2.193, 23.037], [5.244, 7.784, 17.551], [8.214, 4.969, 20.415], [1.785, 0.76, 24.565], [3.345, 3.594, 20.447], [10.272, 7.148, 12.979], [5.288, 8.82, 24.516], [5.288, 7.444, 23.046], [3.733, 8.866, 12.932], [5.328, 7.41, 20.975], [3.538, 10.109, 24.141], [1.854, 7.857, 20.953], [0.039, 10.111, 24.139], [3.821, 7.532, 18.751], [3.536, 1.074, 22.749], [8.787, 6.008, 24.567], [5.282, 6.006, 24.569], [7.041, 8.852, 22.564], [5.111, 0.884, 19.095], [0.037, 6.326, 22.747], [7.034, 3.176, 20.345], [5.1, 6.219, 13.999], [1.785, 6.007, 24.563], [3.536, 6.327, 22.747], [1.783, 3.567, 24.502], [7.036, 6.328, 22.754], [2.87, 4.345, 18.338], [3.53, 3.597, 22.552], [0.034, 4.856, 24.132], [4.301, 5.891, 16.503], [0.036, 8.847, 22.561], [8.499, 7.741, 20.84], [10.486, 4.747, 20.541], [3.533, 4.857, 24.133], [5.286, 2.192, 23.04], [8.942, 2.448, 20.911], [9.574, 5.012, 14.551], [7.038, 10.11, 24.145], [1.213, 10.25, 20.017], [1.786, 2.192, 23.034], [10.476, 1.399, 20.022], [1.79, 8.818, 24.511], [8.785, 3.568, 24.506], [0.032, 3.598, 22.549], [0.034, 6.868, 17.396], [5.03, 4.353, 17.722], [0.01, 8.501, 20.324], [5.223, 2.969, 16.31], [7.035, 3.601, 22.554], [7.037, 1.078, 22.756], [8.788, 8.819, 24.519], [10.482, 6.475, 19.5], [7.049, 4.759, 15.615], [7.035, 4.858, 24.138], [7.274, 9.626, 20.535], [3.696, 8.63, 20.423], [5.214, 10.039, 20.665], [8.792, 0.761, 24.567], [6.837, 6.409, 19.988], [1.911, 4.93, 20.82], [5.216, 2.348, 20.998], [9.225, 10.219, 20.472], [1.937, 1.633, 17.707], [3.545, 8.85, 22.56], [1.023, 9.302, 13.844], [8.788, 7.446, 23.047], [2.664, 9.254, 14.516], [7.145, 3.597, 18.246], [9.432, 8.721, 13.86], [0.533, 6.013, 14.215], [2.073, 9.393, 16.46], [0.271, 3.42, 19.061], [9.059, 9.929, 15.251], [0.401, 1.435, 14.815], [7.673, 1.996, 16.133], [7.08, 5.96, 14.01], [2.356, 7.301, 11.36], [8.89, 5.756, 17.443], [0.367, 8.671, 18.278], [1.62, 5.222, 12.787], [1.691, 10.295, 18.025], [5.479, 4.73, 19.993], [6.703, 8.488, 18.923], [5.806, 0.992, 14.557], [8.289, 4.128, 16.816], [7.047, 1.072, 19.644], [7.841, 7.761, 14.163], [2.175, 3.151, 15.594], [9.518, 1.121, 16.186], [1.48, 3.616, 17.317], [2.908, 0.64, 14.669], [3.461, 10.083, 18.838], [1.1, 5.395, 16.605]]}, "structure_after_r2SCAN": {"cell_angstrom": [10.5, 10.5, 30.0], "elements": "O O O O O Si O Si O O O O Si O Si O Si O Si O O O O Si O Si Si Si O Si O O O Si O Si Si O Si Si O O Si O O Si O Si O O O O O O O Si Si O O O O Si O O O O O O Si O O Si O Hf O O O O Hf Hf O O Hf O O Hf O O Hf O Hf O O O O O Hf O Hf O O O O O O O Hf O O O Hf Hf Hf O O Hf O Hf Hf O O O Hf Hf Hf O O O O O O Hf Hf Hf O O Hf O O O O O O Hf Nb O Nb Nb O O O O O Zr O O O O Nb O O O Nb O O O Zr Nb O O O", "tags": "000101110101011001100000000101101110000000101101110011000101111110111101122221211211221121212222121122221221211221121212221111222112111211111212111111111111111111111111111", "positions_angstrom": [[1.98, 3.914, 8.19], [7.871, 2.614, 8.308], [5.545, 5.747, 6.812], [6.905, 0.589, 12.02], [4.013, 0.08, 6.232], [3.027, 1.812, 11.644], [3.509, 5.103, 10.812], [2.075, 5.639, 11.333], [9.98, 6.447, 5.43], [10.078, 3.352, 16.511], [4.756, 4.007, 8.58], [8.991, 9.599, 12.136], [0.583, 4.335, 8.92], [7.172, 9.43, 10.098], [5.926, 1.473, 12.918], [0.914, 9.46, 9.17], [7.845, 2.907, 6.693], [1.926, 0.77, 11.044], [2.157, 10.348, 9.725], [8.814, 4.104, 6.172], [8.344, 1.584, 5.858], [6.611, 7.559, 8.489], [1.002, 4.284, 5.777], [5.262, 9.753, 6.848], [1.362, 9.98, 6.656], [8.335, 0.04, 6.38], [10.143, 5.045, 6.271], [6.169, 1.756, 15.85], [5.351, 8.254, 6.225], [4.06, 6.923, 14.934], [6.392, 6.4, 17.825], [2.798, 0.661, 8.484], [10.352, 0.946, 17.85], [8.002, 10.374, 11.098], [2.233, 2.622, 12.796], [9.176, 7.733, 6.069], [5.084, 4.227, 7.01], [10.095, 8.07, 7.366], [2.203, 3.553, 6.602], [0.196, 9.522, 7.721], [6.27, 3.27, 6.442], [4.989, 9.603, 8.435], [1.93, 2.127, 14.308], [9.394, 0.018, 7.635], [8.859, 0.915, 10.2], [4.349, 3.937, 10.105], [2.123, 1.965, 6.297], [3.657, 8.27, 11.338], [7.496, 5.322, 12.201], [5.78, 3.882, 10.791], [6.756, 10.362, 6.719], [8.835, 9.25, 5.451], [5.115, 7.89, 10.682], [5.848, 0.687, 17.034], [10.26, 2.956, 9.093], [2.582, 0.539, 6.884], [6.294, 7.138, 6.942], [3.235, 9.326, 10.237], [7.734, 7.048, 6.261], [4.52, 8.454, 15.433], [8.334, 3.324, 10.831], [7.087, 3.866, 11.676], [6.632, 2.953, 12.953], [10.358, 7.659, 15.406], [4.454, 1.341, 12.264], [10.331, 5.324, 7.873], [3.441, 2.643, 10.346], [0.93, 5.134, 10.287], [8.824, 2.414, 9.598], [2.496, 7.171, 14.564], [3.7, 4.014, 6.194], [5.909, 8.654, 9.458], [2.027, 2.48, 20.622], [1.96, 7.691, 22.796], [5.457, 1.008, 24.324], [0.209, 1.321, 22.497], [5.456, 3.815, 24.261], [4.613, 2.959, 18.533], [8.96, 2.441, 22.791], [5.406, 8.036, 17.291], [8.396, 5.201, 20.166], [1.957, 1.008, 24.319], [3.544, 3.882, 20.192], [10.278, 7.174, 12.968], [5.461, 9.068, 24.27], [5.46, 7.692, 22.8], [3.75, 8.974, 12.806], [5.502, 7.658, 20.731], [3.71, 10.357, 23.895], [2.03, 8.11, 20.713], [0.211, 10.359, 23.893], [3.987, 7.812, 18.492], [3.709, 1.322, 22.503], [8.96, 6.256, 24.321], [5.455, 6.254, 24.323], [7.213, 9.1, 22.318], [5.247, 1.149, 18.911], [0.209, 6.574, 22.501], [7.2, 3.43, 20.066], [5.054, 6.409, 13.765], [1.958, 6.255, 24.317], [3.709, 6.575, 22.501], [1.956, 3.815, 24.256], [7.209, 6.576, 22.508], [3.016, 4.555, 18.071], [3.703, 3.845, 22.306], [0.207, 5.104, 23.886], [4.415, 6.111, 16.295], [0.209, 9.095, 22.315], [8.657, 7.989, 20.599], [10.654, 4.954, 20.345], [3.705, 5.105, 23.887], [5.458, 2.44, 22.794], [9.118, 2.708, 20.669], [9.456, 5.138, 14.667], [7.211, 10.358, 23.899], [1.369, 10.494, 19.806], [1.958, 2.44, 22.788], [10.635, 1.634, 19.808], [1.962, 9.066, 24.265], [8.958, 3.816, 24.26], [0.204, 3.846, 22.303], [0.191, 7.061, 17.287], [5.298, 4.559, 17.376], [0.167, 8.746, 20.123], [5.303, 3.104, 16.019], [7.207, 3.849, 22.308], [7.209, 1.326, 22.51], [8.961, 9.067, 24.273], [10.649, 6.706, 19.343], [6.942, 5.029, 15.567], [7.207, 5.106, 23.892], [7.428, 9.868, 20.286], [3.875, 8.872, 20.185], [5.386, 10.278, 20.457], [8.964, 1.009, 24.32], [7.008, 6.644, 19.746], [2.084, 5.177, 20.576], [5.37, 2.58, 20.749], [9.385, 10.468, 20.257], [2.109, 1.853, 17.468], [3.718, 9.098, 22.314], [1.027, 9.402, 13.717], [8.96, 7.694, 22.801], [2.689, 9.428, 14.361], [7.321, 3.842, 17.969], [9.472, 8.806, 13.804], [0.534, 6.076, 14.229], [2.176, 9.537, 16.299], [0.447, 3.652, 18.844], [9.144, 10.077, 15.148], [0.414, 1.65, 14.567], [7.78, 2.232, 15.853], [7.017, 6.122, 13.887], [2.43, 7.216, 11.388], [9.018, 5.98, 17.317], [0.49, 8.908, 18.091], [1.551, 5.222, 12.829], [1.831, 10.51, 17.831], [5.683, 4.981, 19.803], [6.862, 8.738, 18.675], [5.894, 0.983, 14.449], [8.486, 4.419, 16.497], [7.205, 1.314, 19.407], [7.848, 7.881, 14.127], [2.209, 3.363, 15.342], [9.593, 1.322, 15.993], [1.624, 3.781, 17.134], [2.9, 0.818, 14.498], [3.598, 10.348, 18.642], [1.182, 5.588, 16.383]]}, "run_times": ["melt and quench of 2 cells with the learned potential PET-MAD, 64 runs (171 atoms): 4,089 to 6,558 s each on 4 vCPUs (AMD EPYC).", "r²SCAN relaxation, 128 runs (171 atoms): 105 to 1,025 s each on 16 vCPUs (AMD EPYC, Intel Xeon).", "HSE06 single point, 4 runs (171 atoms): 503 to 756 s each on 16 vCPUs (AMD EPYC)."]}